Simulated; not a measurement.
{"formula": "Y7Ni3", "space_group": "P6_3mc", "property": "Bader charges", "method": {"name": "r²SCAN, with Bader's analysis of the density", "program": "our DFT code", "known_error": "In our tests on over 100 crystals, our DFT code's and VASP's mean charges of an element differed by 0.01 e in the median, and by about 0.3 e at most, in perchlorates, where our DFT code's match a calculation with all the electrons."}, "notes": ["Sites are numbered by element in the order of the structure's list, and are given only where an element's atoms differ by 0.05 e or more.", "A Bader charge is not an oxidation state: in a salt it's usually smaller, and in an alloy it also counts how the atoms share the space.", "Our own script averages the atoms' charges, and gives any maximum of the density on a bond between two like atoms of a non-metal or metalloid to those atoms.", "Electrons between the atoms, as in an electride, count as an atom's unless the density has a maximum there.", "The remaining notes are on the crystal's structure and ground state.", "r²SCAN can give a metal moments that are too large, or that the real one lacks, and can choose the wrong order."], "values": {"mean_charges_e": {"Y": 1.02, "Ni": -2.39}, "charges_of_unlike_sites_e": {"Y1": 1.02, "Y2": 1.16, "Y3": 0.89}, "mean_basin_volumes_Å3": {"Y": 22.6, "Ni": 31.9}}, "structure": {"cell": {"a": 9.691, "c": 6.235}, "sites": [["Y", "2b", "1/3", "2/3", 0], ["Y", "6c", 0.1263, 0.8737, 0.1882], ["Y", "6c", 0.4592, 0.5408, 0.5233], ["Ni", "6c", 0.1898, 0.8102, 0.7747]], "relaxed_in": "r²SCAN", "starting_structure": "a calculated one from the Alexandria database"}, "ground_state": {"method": "r²SCAN", "program": "our DFT code", "energy_above_hull_meV_per_atom": 27, "magnetic_order": "ferromagnetic"}, "run_times": {"this_property": ["Our DFT code, r²SCAN single point with Bader charges (20 atoms, 200 k-points, spin-polarised): 78 s on 16 vCPUs (AMD EPYC)."]}}